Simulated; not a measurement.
{"subject": "Diffusion of Ti along the coincidence interface of Ru(0001) with N-terminated WC-type TaN(0001)", "series": ["Solutes and the host's own atoms diffusing along the coincidence interface of Ru(0001) with N-terminated WC-type TaN(0001), in which the moving element changes", "Diffusion of Ti along interfaces of Ru (hcp), in which the liner or cap changes"], "method": "Plane-wave PAW r²SCAN, at a cutoff of 510 eV, with no spin–orbit coupling, zero-point energy, tunnelling or entropy. The periodic cell has 187 sites and one defect, 10.8 Å from its images. Its size is fixed, as are the atoms at its second interface, 12.3 Å away through the Ru and 10.0 Å on the other side. The perfect crystal's cell has 96 sites, and meshes that are about as dense. A learned potential proposed the defect's forms and the hops between them, some of several atoms at once, from 4.5 Å into the Ru, where heights are negative, to 1.0 Å beyond the interface. The guest wasn't tried on the sites of the TaN or inside that, where it may lie lower. An optimiser of ours then relaxed on r²SCAN's forces the forms that might be lowest, and the forms and saddles of the lowest routes, aiming at 0.03 eV/Å, on 4 k-points and with a Gaussian smearing of 0.25 eV. Those runs had no spin. It passed by those of the host's hops that the potential, corrected by the case's DFT results, put about 0.3 eV or more under their route's top. Hops in which atoms pass from site to site in a ring round the cell were left out. Each relaxed hop was traced from end to end, in steps that move no atom by more than about 1 Å, so a short one may have no points but its ends and its top. No frequencies were calculated. Each energy is a single point on 25 k-points, with a search for lower electronic states, extrapolated from a smearing of 0.15 eV. There the program solves a few k-points and interpolates to the rest, and the search's trials take a coarser mesh. The other methods are such single points on r²SCAN's deciding structures, on 25 k-points, scaled to their own volume of Ru: PBEsol (480 eV, lengths × 0.9954) and RPBE (480 eV, lengths × 1.0116). Lengths, charges and moments are r²SCAN's. A route is a chain of hops that carries Ti on without end, at least partly along the named direction, and its migration barrier is its highest point over that defect's lowest form. A guest and its vacancy or extra atom travel together, within about half the cell's width, so routes on which they part are left out. Each activation energy counts from the lowest state in its own cell, so where the interface binds the mover it can have a higher one than the crystal and still carry more. An activation energy adds the cost of forming that defect from the lowest state of Ti in the same cell, with the host's atoms taken from or given to the perfect crystal.", "known_errors": "In random cases without a gap, a second search, twice as hard and on another potential, changed the easiest direction's value by 0.03 eV on average (2% of the mean value), and by over 0.1 eV in 4 of 32, and the other direction's by 0.02 eV on average (1% of the mean value), and by over 0.1 eV in 3 of 32. In tests, mostly of metals' grain boundaries, a new search in a cell of about twice the area changed the easiest direction's value by 0.15 eV on average (8% of the mean value), and by over 0.1 eV in 7 of 12, and the other direction's by 0.13 eV on average (6% of the mean value), and by over 0.1 eV in 3 of 11. One ordered boundary or interface at 0 K isn't a real one, which is more disordered and has many routes.", "lab_check": "This sort missed its lab check, of activation energies along wires' interfaces. Differences between liners or caps were off by 0.39 eV, or 128% of their measured size. Real liners and caps are often amorphous, and ours are crystals.", "clean_interface": {"method": "r²SCAN", "surface_cells_of_wire_and_partner": [16, 13], "angle_between_their_shortest_lattice_vectors_deg": 13.9, "wire_strain_percent": 0, "partner_principal_strains_percent": [2.2, 2.2], "wire_thickness_A": 12.3, "partner_thickness_A": 10.0, "wire_atoms_in_a_full_layer": 16, "wire_atoms_added_at_the_interface": 0, "wires_outer_layers": [{"atoms": 16, "spacing_from_the_partners_first_layer_A": 1.81}], "pairs_across_the_interface": {"Ru-N": {"shortest_A": 1.97, "within_2.6_A": {"pairs_per_nm2": 18.7, "mean_A": 2.11}}, "Ru-Ta": {"shortest_A": 2.98, "within_3.79_A": {"pairs_per_nm2": 35.5, "mean_A": 3.43}}}, "work_of_separation_J_m2": 3.05, "work_of_parting_one_layer_within_the_wire_J_m2": 5.81, "found_by": "learned potentials' searches over translations and the number of the wire's atoms, with the lowest forms relaxed in r²SCAN. The orientation and termination were chosen, and the interface was kept sharp."}, "in_the_perfect_crystal": [{"defect": "Ti on a site", "searched": {"PET-MAD": {"starts": 5, "forms": 1}, "r²SCAN": {"forms": 1}}, "forms": [{"form": "A", "Ti": {"neighbours_A": {"Ru": [2.66, 2.66, 2.66, 2.66, 2.66, 2.66, 2.72, 2.73, 2.73, 2.73, 2.73, 2.73]}, "next_atom_beyond_those_A": 3.77, "Voronoi_volume_A3": 13.8, "from_the_nearest_Ru_site_A": 0.0, "Bader_charge_e": 1.46}, "over_the_lowest_form_eV": {"r²SCAN": 0.0}}], "lowest_form_over_the_lowest_state_of_Ti_here_eV": {"r²SCAN": 0.0, "PBEsol": 0.0, "RPBE": 0.0}}, {"defect": "Ti in place of Ru, with one Ru vacancy", "searched": {"PET-MAD": {"starts": 40, "forms": 15, "paths": 51}, "r²SCAN": {"forms": 9, "paths": 2, "further_tops_looked_at": 6}}, "forms": [{"form": "A", "Ti": {"neighbours_A": {"Ru": [2.61, 2.61, 2.65, 2.65, 2.72, 2.72, 2.72, 2.75, 2.75, 2.78, 2.78]}, "next_atom_beyond_those_A": 3.67, "Voronoi_volume_A3": 15.2, "from_the_nearest_Ru_site_A": 0.13, "Bader_charge_e": 1.45}, "emptiest_Ru_site_before_it_was_emptied": {"neighbours_A": {"Ru": [2.64, 2.64, 2.64, 2.64, 2.64, 2.64, 2.7, 2.7, 2.7, 2.7, 2.7, 2.7]}, "next_atom_beyond_those_A": 3.78, "Voronoi_volume_A3": 13.5}, "nearest_atom_to_that_site_now_A": 2.51, "Ti_to_that_A": 2.51, "over_the_lowest_form_eV": {"r²SCAN": 0.0}}, {"form": "B", "Ti": {"neighbours_A": {"Ru": [2.62, 2.62, 2.65, 2.67, 2.67, 2.7, 2.7, 2.71, 2.76, 2.8, 2.87]}, "next_atom_beyond_those_A": 3.66, "Voronoi_volume_A3": 15.2, "from_the_nearest_Ru_site_A": 0.13, "Bader_charge_e": 1.45}, "emptiest_Ru_site_before_it_was_emptied": {"neighbours_A": {"Ru": [2.64, 2.64, 2.64, 2.64, 2.64, 2.64, 2.7, 2.7, 2.7, 2.7, 2.7, 2.7]}, "next_atom_beyond_those_A": 3.78, "Voronoi_volume_A3": 13.5}, "nearest_atom_to_that_site_now_A": 2.58, "Ti_to_that_A": 2.58, "over_the_lowest_form_eV": {"r²SCAN": 0.07}}, {"form": "C", "Ti": {"neighbours_A": {"Ru": [2.66, 2.66, 2.66, 2.66, 2.67, 2.67, 2.72, 2.72, 2.72, 2.72, 2.72, 2.73]}, "next_atom_beyond_those_A": 3.77, "Voronoi_volume_A3": 13.8, "from_the_nearest_Ru_site_A": 0.0, "Bader_charge_e": 1.46}, "emptiest_Ru_site_before_it_was_emptied": {"neighbours_A": {"Ru": [2.64, 2.64, 2.64, 2.64, 2.64, 2.64, 2.7, 2.7, 2.7, 2.7, 2.7, 2.7]}, "next_atom_beyond_those_A": 3.78, "Voronoi_volume_A3": 13.5}, "nearest_atom_to_that_site_now_A": 2.6, "Ti_to_that_A": 6.58, "over_the_lowest_form_eV": {"r²SCAN": 0.07}}, {"form": "D", "Ti": {"neighbours_A": {"Ru": [2.66, 2.66, 2.66, 2.66, 2.66, 2.66, 2.71, 2.71, 2.72, 2.72, 2.74, 2.74]}, "next_atom_beyond_those_A": 3.77, "Voronoi_volume_A3": 13.8, "from_the_nearest_Ru_site_A": 0.01, "Bader_charge_e": 1.45}, "emptiest_Ru_site_before_it_was_emptied": {"neighbours_A": {"Ru": [2.64, 2.64, 2.64, 2.64, 2.64, 2.64, 2.7, 2.7, 2.7, 2.7, 2.7, 2.7]}, "next_atom_beyond_those_A": 3.78, "Voronoi_volume_A3": 13.5}, "nearest_atom_to_that_site_now_A": 2.61, "Ti_to_that_A": 4.69, "over_the_lowest_form_eV": {"r²SCAN": 0.08}}], "lowest_form_over_the_lowest_state_of_Ti_here_eV": {"r²SCAN": 2.77, "PBEsol": 2.97, "RPBE": 2.6}, "main_hops": [{"hop": 1, "between_forms": ["A", "A"], "atoms_that_move_A": [["Ti", 2.38]], "Ti_at_the_top": {"neighbours_A": {"Ru": [2.43, 2.44, 2.44, 2.44]}, "next_atom_beyond_those_A": 2.99, "Voronoi_volume_A3": 17.2, "Bader_charge_e": 1.43}, "top_over_its_two_ends_eV": {"r²SCAN": [0.69, 0.69]}, "top_over_the_lowest_form_eV": {"r²SCAN": 0.69}}, {"hop": 2, "between_forms": ["A", "B"], "atoms_that_move_A": [["Ru", 2.65]], "Ru_at_the_top": {"neighbours_A": {"Ti": [2.38], "Ru": [2.44, 2.48, 2.5]}, "next_atom_beyond_those_A": 2.92, "Voronoi_volume_A3": 17.2, "Bader_charge_e": -0.14}, "top_over_its_two_ends_eV": {"r²SCAN": [2.29, 2.22]}, "top_over_the_lowest_form_eV": {"r²SCAN": 2.29}}], "lowest_route_in_any_direction": {"hops_in_a_repeat": 6, "repeat_A": 4.26, "highest_hop": 2, "migration_barrier_eV": {"r²SCAN": 2.29, "PBEsol": 2.35, "RPBE": 2.13}}}, {"defect": "Ti as an interstitial, or on a site beside an interstitial Ru atom", "not_calculated": "The learned potential put this defect's forms, and any routes that it found, over 1 eV above another's."}], "at_the_interface": [{"defect": "Ti on a site", "searched": {"PET-MAD": {"starts": 28, "forms": 12}, "r²SCAN": {"forms": 1}}, "forms": [{"form": "A", "Ti": {"height_A": -0.39, "neighbours_A": {"N": [2.02, 2.15, 2.16]}, "next_atom_beyond_those_A": 2.64, "Voronoi_volume_A3": 12.4, "from_the_nearest_Ru_site_A": 0.62, "Bader_charge_e": 1.66}, "over_the_lowest_form_eV": {"r²SCAN": 0.0}}], "lowest_form_over_the_lowest_state_of_Ti_here_eV": {"r²SCAN": 0.0, "PBEsol": 0.0, "RPBE": 0.0}}, {"defect": "Ti in place of Ru, with one Ru vacancy", "searched": {"PET-MAD": {"starts": 290, "forms": 264, "paths": 214}, "r²SCAN": {"forms": 17, "paths": 9, "further_tops_looked_at": 8}}, "forms": [{"form": "A", "Ti": {"height_A": -0.36, "neighbours_A": {"N": [2.01, 2.05, 2.15]}, "next_atom_beyond_those_A": 2.64, "Voronoi_volume_A3": 13.2, "from_the_nearest_Ru_site_A": 0.67, "Bader_charge_e": 1.69}, "emptiest_Ru_site_before_it_was_emptied": {"height_A": -0.82, "neighbours_A": {"N": [2.22, 2.24]}, "next_atom_beyond_those_A": 2.6, "Voronoi_volume_A3": 12.6}, "nearest_atom_to_that_site_now_A": 2.23, "Ti_to_that_A": 2.42, "over_the_lowest_form_eV": {"r²SCAN": 0.0}}, {"form": "B", "Ti": {"height_A": -0.39, "neighbours_A": {"N": [2.03, 2.13, 2.18]}, "next_atom_beyond_those_A": 2.64, "Voronoi_volume_A3": 12.3, "from_the_nearest_Ru_site_A": 0.62, "Bader_charge_e": 1.66}, "emptiest_Ru_site_before_it_was_emptied": {"height_A": -0.87, "neighbours_A": {"N": [2.12, 2.66, 2.72], "Ru": [2.59, 2.61, 2.63, 2.64, 2.68, 2.74, 2.77, 2.77, 2.81], "Ta": [2.98]}, "next_atom_beyond_those_A": 3.66, "Voronoi_volume_A3": 12.8}, "nearest_atom_to_that_site_now_A": 2.15, "Ti_to_that_A": 4.88, "over_the_lowest_form_eV": {"r²SCAN": 0.01}}, {"form": "C", "Ti": {"height_A": -0.41, "neighbours_A": {"N": [2.02, 2.07, 2.25]}, "next_atom_beyond_those_A": 2.58, "Voronoi_volume_A3": 12.9, "from_the_nearest_Ru_site_A": 0.61, "Bader_charge_e": 1.67}, "emptiest_Ru_site_before_it_was_emptied": {"height_A": -0.93, "neighbours_A": {"N": [2.17, 2.75, 2.81], "Ru": [2.53, 2.56, 2.6, 2.62, 2.67, 2.7, 2.7, 2.73, 2.75]}, "next_atom_beyond_those_A": 3.38, "Voronoi_volume_A3": 12.7}, "nearest_atom_to_that_site_now_A": 2.15, "Ti_to_that_A": 2.6, "over_the_lowest_form_eV": {"r²SCAN": 0.04}}, {"form": "D", "Ti": {"height_A": -0.45, "neighbours_A": {"N": [2.0, 2.02]}, "next_atom_beyond_those_A": 2.4, "Voronoi_volume_A3": 13.6, "from_the_nearest_Ru_site_A": 0.6, "Bader_charge_e": 1.68}, "emptiest_Ru_site_before_it_was_emptied": {"height_A": -0.87, "neighbours_A": {"N": [2.12, 2.66, 2.72], "Ru": [2.59, 2.61, 2.63, 2.64, 2.68, 2.74, 2.77, 2.77, 2.81], "Ta": [2.98]}, "next_atom_beyond_those_A": 3.66, "Voronoi_volume_A3": 12.8}, "nearest_atom_to_that_site_now_A": 2.14, "Ti_to_that_A": 2.47, "over_the_lowest_form_eV": {"r²SCAN": 0.58}}, {"form": "E", "Ti": {"height_A": -0.64, "neighbours_A": {"N": [2.1, 2.25, 2.31]}, "next_atom_beyond_those_A": 2.63, "Voronoi_volume_A3": 13.4, "from_the_nearest_Ru_site_A": 0.35, "Bader_charge_e": 1.64}, "emptiest_Ru_site_before_it_was_emptied": {"height_A": -0.82, "neighbours_A": {"N": [2.22, 2.24]}, "next_atom_beyond_those_A": 2.6, "Voronoi_volume_A3": 12.6}, "nearest_atom_to_that_site_now_A": 2.21, "Ti_to_that_A": 2.55, "over_the_lowest_form_eV": {"r²SCAN": 0.69}}, {"form": "F", "Ti": {"height_A": -0.4, "neighbours_A": {"N": [2.02, 2.11, 2.13]}, "next_atom_beyond_those_A": 2.5, "Voronoi_volume_A3": 13.0, "from_the_nearest_Ru_site_A": 0.78, "Bader_charge_e": 1.69}, "emptiest_Ru_site_before_it_was_emptied": {"height_A": -0.94, "neighbours_A": {"N": [1.99]}, "next_atom_beyond_those_A": 2.54, "Voronoi_volume_A3": 12.8}, "nearest_atom_to_that_site_now_A": 1.89, "Ti_to_that_A": 2.19, "over_the_lowest_form_eV": {"r²SCAN": 0.99}}, {"form": "G", "Ti": {"height_A": -0.45, "neighbours_A": {"N": [2.02, 2.06]}, "next_atom_beyond_those_A": 2.46, "Voronoi_volume_A3": 12.5, "from_the_nearest_Ru_site_A": 0.54, "Bader_charge_e": 1.64}, "emptiest_Ru_site_before_it_was_emptied": {"height_A": -0.94, "neighbours_A": {"N": [2.0]}, "next_atom_beyond_those_A": 2.55, "Voronoi_volume_A3": 12.8}, "nearest_atom_to_that_site_now_A": 1.96, "Ti_to_that_A": 4.39, "over_the_lowest_form_eV": {"r²SCAN": 1.07}}], "lowest_form_over_the_lowest_state_of_Ti_here_eV": {"r²SCAN": 0.72, "PBEsol": 0.94, "RPBE": 0.6}, "main_hops": [{"hop": 1, "between_forms": ["E", "D"], "atoms_that_move_A": [["Ti", 2.18]], "Ti_at_the_top": {"height_A": -0.7, "neighbours_A": {"N": [2.01, 2.25], "Ru": [2.39, 2.49, 2.55]}, "next_atom_beyond_those_A": 2.95, "Voronoi_volume_A3": 15.0, "Bader_charge_e": 1.64}, "top_over_its_two_ends_eV": {"r²SCAN": [1.12, 1.22]}, "top_over_the_lowest_form_eV": {"r²SCAN": 1.8}}, {"hop": 2, "between_forms": ["G", "F"], "atoms_that_move_A": [["Ru", 2.79]], "Ru_at_the_top": {"height_A": -0.92, "neighbours_A": {"N": [1.97]}, "next_atom_beyond_those_A": 2.43, "Voronoi_volume_A3": 15.1, "Bader_charge_e": 0.31, "moment_muB": 0.84}, "top_over_its_two_ends_eV": {"r²SCAN": [1.65, 1.72]}, "top_over_the_lowest_form_eV": {"r²SCAN": 2.72}}], "lowest_route_along_[2-1-10]": {"hops_in_a_repeat": 18, "repeat_A": {"[2-1-10]": 5.41, "[01-10]": 9.37}, "highest_hop": 2, "migration_barrier_eV": {"r²SCAN": 2.72, "PBEsol": 2.88, "RPBE": 2.62}}, "lowest_route_along_[01-10]": {"hops_in_a_repeat": 18, "repeat_A": {"[2-1-10]": 5.41, "[01-10]": 9.37}, "highest_hop": 2, "migration_barrier_eV": {"r²SCAN": 2.72, "PBEsol": 2.88, "RPBE": 2.62}}}, {"defect": "Ti as an interstitial, or on a site beside an interstitial Ru atom", "not_calculated": "The learned potential put this defect's forms, and any routes that it found, over 1 eV above another's."}], "result": {"in the perfect crystal": {"carried_in_r²SCAN_by": "Ti in place of Ru, with one Ru vacancy", "activation_energy_eV": {"r²SCAN": 5.06, "PBEsol": 5.33, "RPBE": 4.73}}, "along [2-1-10]": {"carried_in_r²SCAN_by": "Ti in place of Ru, with one Ru vacancy", "activation_energy_eV": {"r²SCAN": 3.44, "PBEsol": 3.82, "RPBE": 3.21}}, "along [01-10]": {"carried_in_r²SCAN_by": "Ti in place of Ru, with one Ru vacancy", "activation_energy_eV": {"r²SCAN": 3.44, "PBEsol": 3.82, "RPBE": 3.21}}, "segregation_energy_eV_negative_if_bound": {"r²SCAN": -2.27, "PBEsol": -2.29, "RPBE": -2.08}, "easiest_top_over_the_lowest_state_in_the_perfect_crystal_eV": {"r²SCAN": 1.17, "PBEsol": 1.52, "RPBE": 1.13}, "easiest_direction_less_the_perfect_crystal_eV": {"r²SCAN": -1.62, "PBEsol": -1.51, "RPBE": -1.51}, "agreement": "The methods agree on the sign. In r²SCAN, PBEsol and RPBE the activation energy is lower along the interface. They span 0.11 eV, or 7% of the largest.", "with_the_segregation_energy_counted": {"about": "That difference plus the segregation energy is the change in the activation energy of the flux of Ti, while it's dilute and in equilibrium with the perfect crystal. A strongly bound one soon fills its sites, and then gains less.", "easiest_direction_less_the_perfect_crystal_eV": {"r²SCAN": -3.89, "PBEsol": -3.81, "RPBE": -3.6}, "agreement": "The methods agree on the sign. In r²SCAN, PBEsol and RPBE that flux has a lower activation energy along the interface. They span 0.29 eV, or 7% of the largest."}, "log10_rates": {"about": "The common logarithm of (kT/h) exp(−E/kT), per second, with that activation energy as E. The prefactor is assumed, and entropies and correlation are left out, so it may be off by a few powers of ten.", "at_100_C": {"easiest direction": {"r²SCAN": -33.6, "PBEsol": -38.7, "RPBE": -30.5, "spread": 8.2}, "perfect crystal": {"r²SCAN": -55.4, "PBEsol": -59.1, "RPBE": -51.0, "spread": 8.1}}, "at_400_C": {"easiest direction": {"r²SCAN": -12.6, "PBEsol": -15.5, "RPBE": -10.9, "spread": 4.6}, "perfect crystal": {"r²SCAN": -24.7, "PBEsol": -26.8, "RPBE": -22.3, "spread": 4.5}}}}, "structures": {"of": "Ti in place of Ru, with one Ru vacancy, at the interface, relaxed in r²SCAN", "cell_A": [[10.8172, 0.0, 0.0], [-5.4086, 9.368, 0.0], [-5.4086, 3.1227, 22.3276]], "interface_at_z_A": 11.16, "symbols": "Ta Ta Ta Ta Ta Ta Ta Ta Ta Ta Ta Ta Ta N N N N N N N N N N N N N Ru Ru Ru Ru Ru Ru Ru Ru Ru Ru Ru Ru Ru Ru Ru Ru N N N N N N N N N N N N N Ta Ta Ta Ta Ta Ta Ta Ta Ta Ta Ta Ta Ta N N N N N N N N N N N N N Ta Ta Ta Ta Ta Ta Ta Ta Ta Ta Ta Ta Ta N N N N N N N N N N N N N Ru Ru Ru Ru Ru Ru Ru Ru Ru Ru Ru Ru Ru Ru Ru Ru Ru Ru Ru Ru Ru Ru Ru Ru Ru Ru Ru Ru Ru Ru Ru Ru Ru Ru Ru Ru Ru Ru Ru Ru Ru Ru Ru Ru Ru Ru Ru Ru Ru Ru Ru Ru Ru Ru Ru Ru Ru Ru Ru Ru Ru Ru Ru Ru Ru Ru Ru Ru Ru Ru Ru Ru Ru Ru Ru Ru Ru Ru Ti", "lowest_form_A": [[-6.67, 8.16, 19.03], [-4.58, 6.02, 19.01], [-3.72, 8.9, 19.03], [-2.51, 3.83, 19.01], [-1.65, 6.72, 19.01], [-0.82, 9.62, 19.02], [-5.82, 11.03, 19.02], [0.41, 4.53, 19.03], [1.24, 7.45, 19.03], [-8.73, 10.32, 19.03], [-2.92, 11.77, 19.06], [3.3, 5.28, 19.02], [5.38, 3.14, 19.03], [-4.97, 7.68, 20.16], [-2.92, 5.52, 20.11], [-2.04, 8.37, 20.16], [-0.89, 3.34, 20.16], [-0.02, 6.23, 20.16], [0.83, 9.14, 20.27], [-4.19, 10.52, 20.27], [2.05, 4.13, 20.27], [2.89, 6.96, 20.27], [-7.06, 9.83, 20.27], [-1.19, 11.28, 20.27], [-5.82, 4.86, 20.16], [-9.16, 12.03, 20.16], [3.92, 3.11, 22.01], [2.55, 5.54, 21.94], [1.13, 7.89, 22.0], [-0.23, 10.15, 21.94], [-4.21, 3.13, 22.05], [-5.6, 5.44, 22.06], [-6.99, 7.84, 22.0], [-8.3, 10.2, 22.0], [-1.51, 3.24, 22.06], [-2.92, 5.52, 22.1], [-4.34, 7.84, 22.05], [-5.66, 10.25, 21.94], [1.16, 3.28, 22.01], [-0.2, 5.6, 22.05], [-1.64, 7.88, 22.06], [-3.02, 10.18, 22.01], [-4.99, 7.69, 12.1], [-2.94, 5.53, 12.14], [-2.12, 8.47, 12.02], [-0.92, 3.34, 12.14], [-0.04, 6.22, 12.1], [0.82, 9.09, 12.01], [-4.21, 10.54, 12.0], [2.0, 4.11, 12.03], [2.88, 6.96, 11.97], [-7.1, 9.85, 12.02], [4.05, 1.9, 11.96], [4.97, 4.84, 12.1], [6.99, 2.64, 12.09], [-6.69, 8.17, 13.24], [-4.61, 6.02, 13.26], [-3.78, 8.89, 13.28], [-2.56, 3.84, 13.25], [-1.69, 6.75, 13.24], [-0.84, 9.61, 13.22], [-5.85, 11.03, 13.26], [0.37, 4.54, 13.26], [1.22, 7.45, 13.24], [2.04, 10.31, 13.22], [2.44, 2.43, 13.27], [3.28, 5.29, 13.24], [5.32, 3.11, 13.22], [-5.02, 7.69, 14.74], [-2.94, 5.53, 14.74], [-2.1, 8.42, 14.73], [-0.86, 3.35, 14.74], [-0.03, 6.25, 14.73], [0.81, 9.13, 14.71], [-4.19, 10.57, 14.74], [2.04, 4.09, 14.73], [2.88, 6.97, 14.71], [-7.1, 9.84, 14.72], [-1.28, 11.3, 14.72], [4.95, 4.8, 14.73], [-3.79, 2.64, 14.72], [-6.68, 8.16, 16.14], [-4.6, 6.0, 16.13], [-3.76, 8.89, 16.14], [-2.52, 3.84, 16.13], [-1.68, 6.73, 16.13], [-0.85, 9.61, 16.13], [-5.85, 11.04, 16.14], [0.39, 4.56, 16.14], [1.23, 7.45, 16.13], [2.06, 10.33, 16.13], [2.47, 2.4, 16.15], [3.3, 5.28, 16.14], [5.38, 3.12, 16.13], [-5.01, 7.69, 17.54], [-2.93, 5.52, 17.52], [-2.08, 8.42, 17.53], [-0.85, 3.34, 17.54], [-0.01, 6.25, 17.54], [0.82, 9.14, 17.55], [-4.16, 10.57, 17.56], [2.06, 4.07, 17.56], [2.89, 6.96, 17.56], [-7.08, 9.84, 17.56], [-1.27, 11.3, 17.56], [4.96, 4.81, 17.53], [-3.76, 2.64, 17.54], [7.93, 0.83, 1.75], [6.58, 3.17, 1.76], [5.21, 5.52, 1.76], [3.84, 7.85, 1.75], [-0.21, 0.83, 1.79], [-1.55, 3.18, 1.76], [-2.9, 5.52, 1.74], [-4.28, 7.85, 1.76], [2.5, 0.84, 1.81], [1.16, 3.18, 1.8], [-0.2, 5.55, 1.76], [-1.55, 7.87, 1.75], [5.22, 0.83, 1.8], [3.86, 3.17, 1.8], [2.5, 5.53, 1.79], [1.15, 7.88, 1.76], [3.87, 9.42, 3.91], [7.94, 2.39, 3.9], [6.58, 4.73, 3.87], [5.21, 7.08, 3.88], [-4.24, 9.42, 3.91], [-0.17, 2.39, 3.92], [-1.53, 4.74, 3.87], [-2.9, 7.08, 3.88], [-1.54, 9.43, 3.91], [2.52, 2.39, 3.95], [1.17, 4.74, 3.91], [-0.19, 7.09, 3.9], [1.17, 9.43, 3.91], [5.22, 2.4, 3.92], [3.86, 4.73, 3.9], [2.51, 7.08, 3.91], [2.54, 10.2, 6.06], [6.59, 3.17, 6.05], [5.24, 5.52, 6.04], [3.88, 7.86, 6.05], [-5.58, 10.2, 6.07], [-1.52, 3.18, 6.05], [-2.87, 5.51, 6.02], [-4.24, 7.86, 6.05], [-2.87, 10.2, 6.1], [1.19, 3.18, 6.08], [-0.17, 5.52, 6.05], [-1.52, 7.86, 6.04], [-0.16, 10.2, 6.08], [3.88, 3.18, 6.08], [2.53, 5.53, 6.06], [1.19, 7.87, 6.06], [3.91, 9.41, 8.21], [7.96, 2.39, 8.15], [6.61, 4.74, 8.12], [5.24, 7.08, 8.16], [-4.2, 9.43, 8.24], [-0.14, 2.38, 8.18], [-1.5, 4.74, 8.14], [-2.88, 7.06, 8.12], [-1.5, 9.43, 8.19], [2.58, 2.35, 8.24], [1.21, 4.74, 8.2], [-0.14, 7.08, 8.17], [1.17, 9.46, 8.23], [5.25, 2.35, 8.2], [3.9, 4.77, 8.18], [2.54, 7.08, 8.21], [2.65, 10.24, 10.28], [6.69, 3.12, 10.2], [5.28, 5.44, 10.21], [3.92, 7.82, 10.3], [-5.55, 10.27, 10.32], [-1.41, 3.22, 10.22], [-2.88, 5.5, 10.17], [-4.29, 7.78, 10.23], [1.26, 3.23, 10.25], [-0.15, 5.59, 10.23], [-1.59, 7.82, 10.17], [3.99, 3.15, 10.25], [2.58, 5.47, 10.32], [1.09, 7.95, 10.32], [-2.64, 10.15, 10.8]], "top_of_the_easiest_route_A": [[-6.67, 8.16, 19.03], [-4.58, 6.02, 19.01], [-3.72, 8.9, 19.03], [-2.51, 3.83, 19.01], [-1.65, 6.72, 19.01], [-0.82, 9.62, 19.02], [-5.82, 11.03, 19.02], [0.41, 4.53, 19.03], [1.24, 7.45, 19.03], [-8.73, 10.32, 19.03], [-2.92, 11.77, 19.06], [3.3, 5.28, 19.02], [5.38, 3.14, 19.03], [-4.97, 7.68, 20.16], [-2.92, 5.52, 20.11], [-2.04, 8.37, 20.16], [-0.89, 3.34, 20.16], [-0.02, 6.23, 20.16], [0.83, 9.14, 20.27], [-4.19, 10.52, 20.27], [2.05, 4.13, 20.27], [2.89, 6.96, 20.27], [-7.06, 9.83, 20.27], [-1.19, 11.28, 20.27], [-5.82, 4.86, 20.16], [-9.16, 12.03, 20.16], [3.92, 3.11, 22.01], [2.55, 5.54, 21.94], [1.13, 7.89, 22.0], [-0.23, 10.15, 21.94], [-4.21, 3.13, 22.05], [-5.6, 5.44, 22.06], [-6.99, 7.84, 22.0], [-8.3, 10.2, 22.0], [-1.51, 3.24, 22.06], [-2.92, 5.52, 22.1], [-4.34, 7.84, 22.05], [-5.66, 10.25, 21.94], [1.16, 3.28, 22.01], [-0.2, 5.6, 22.05], [-1.64, 7.88, 22.06], [-3.02, 10.18, 22.01], [-5.16, 7.79, 11.94], [-2.99, 5.55, 12.12], [-2.12, 8.39, 12.11], [-0.93, 3.37, 12.13], [-0.09, 6.24, 12.09], [0.74, 9.13, 11.99], [-4.25, 10.59, 12.05], [1.99, 4.08, 12.05], [2.82, 6.95, 11.99], [-7.11, 9.94, 12.02], [4.06, 1.95, 12.0], [4.93, 4.87, 12.12], [6.96, 2.69, 12.12], [-6.75, 8.2, 13.24], [-4.66, 6.08, 13.22], [-3.8, 8.9, 13.26], [-2.59, 3.86, 13.25], [-1.73, 6.74, 13.24], [-0.9, 9.63, 13.24], [-5.89, 11.08, 13.3], [0.36, 4.56, 13.24], [1.18, 7.46, 13.24], [2.01, 10.34, 13.23], [2.43, 2.42, 13.28], [3.25, 5.3, 13.26], [5.31, 3.15, 13.26], [-5.05, 7.71, 14.71], [-2.97, 5.54, 14.73], [-2.12, 8.42, 14.74], [-0.88, 3.37, 14.75], [-0.04, 6.26, 14.73], [0.78, 9.14, 14.71], [-4.2, 10.57, 14.75], [2.03, 4.09, 14.74], [2.85, 6.98, 14.72], [-7.12, 9.86, 14.73], [-1.3, 11.31, 14.73], [4.93, 4.83, 14.73], [-3.8, 2.66, 14.73], [-6.7, 8.18, 16.14], [-4.62, 6.02, 16.12], [-3.78, 8.9, 16.14], [-2.54, 3.85, 16.13], [-1.7, 6.74, 16.13], [-0.87, 9.62, 16.14], [-5.86, 11.05, 16.15], [0.38, 4.57, 16.14], [1.21, 7.46, 16.13], [2.04, 10.34, 16.13], [2.46, 2.41, 16.16], [3.29, 5.29, 16.14], [5.37, 3.14, 16.14], [-5.02, 7.69, 17.54], [-2.94, 5.53, 17.51], [-2.09, 8.42, 17.53], [-0.86, 3.35, 17.54], [-0.02, 6.25, 17.54], [0.81, 9.14, 17.55], [-4.17, 10.57, 17.57], [2.05, 4.08, 17.56], [2.88, 6.97, 17.56], [-7.1, 9.84, 17.56], [-1.27, 11.3, 17.56], [4.95, 4.82, 17.53], [-3.77, 2.64, 17.54], [7.94, 0.82, 1.75], [6.59, 3.16, 1.76], [5.22, 5.51, 1.75], [3.86, 7.85, 1.75], [-0.2, 0.82, 1.8], [-1.54, 3.17, 1.76], [-2.9, 5.52, 1.74], [-4.26, 7.85, 1.77], [2.51, 0.83, 1.8], [1.16, 3.18, 1.8], [-0.2, 5.54, 1.76], [-1.55, 7.86, 1.76], [5.23, 0.82, 1.79], [3.87, 3.16, 1.8], [2.51, 5.53, 1.79], [1.16, 7.87, 1.75], [3.9, 9.4, 3.93], [7.96, 2.38, 3.9], [6.59, 4.72, 3.87], [5.24, 7.06, 3.89], [-4.22, 9.41, 3.93], [-0.16, 2.38, 3.91], [-1.51, 4.72, 3.87], [-2.88, 7.07, 3.87], [-1.52, 9.42, 3.92], [2.54, 2.38, 3.93], [1.18, 4.72, 3.9], [-0.16, 7.08, 3.88], [1.19, 9.41, 3.92], [5.24, 2.38, 3.91], [3.89, 4.72, 3.9], [2.53, 7.07, 3.9], [2.58, 10.17, 6.06], [6.63, 3.15, 6.04], [5.28, 5.5, 6.05], [3.93, 7.83, 6.07], [-5.53, 10.16, 6.09], [-1.48, 3.15, 6.05], [-2.85, 5.47, 5.97], [-4.2, 7.84, 6.06], [-2.84, 10.19, 6.09], [1.21, 3.16, 6.07], [-0.14, 5.52, 6.04], [-1.48, 7.84, 6.04], [-0.14, 10.17, 6.05], [3.92, 3.16, 6.07], [2.56, 5.51, 6.04], [1.22, 7.84, 6.05], [3.99, 9.36, 8.23], [8.02, 2.36, 8.15], [6.64, 4.7, 8.14], [5.32, 7.08, 8.2], [-4.13, 9.38, 8.3], [-0.12, 2.34, 8.19], [-1.47, 4.74, 8.13], [-2.83, 7.04, 8.06], [-1.5, 9.38, 8.25], [2.57, 2.39, 8.23], [1.22, 4.73, 8.15], [-0.12, 7.11, 8.2], [1.24, 9.39, 8.2], [5.31, 2.34, 8.14], [3.94, 4.74, 8.16], [2.6, 7.05, 8.18], [2.72, 10.21, 10.24], [6.72, 3.06, 10.19], [5.29, 5.39, 10.24], [3.93, 7.67, 10.33], [-1.41, 3.24, 10.21], [-2.86, 5.5, 10.16], [-2.69, 8.1, 10.24], [-2.8, 10.54, 10.55], [1.21, 3.32, 10.21], [-0.14, 5.61, 10.21], [-0.09, 10.13, 10.29], [4.09, 3.14, 10.15], [2.57, 5.42, 10.28], [1.32, 7.85, 10.31], [-5.38, 9.58, 10.74]]}, "run_times": ["search for forms and paths on the learned potential PET-MAD, 15 runs (95 to 187 atoms): 2 to 3,744 s each on 8 vCPUs (AMD EPYC, Intel Xeon).", "search for forms and paths on the learned potential PET-MAD, 2 runs (186 to 188 atoms): 5,336 to 13,455 s each on 16 vCPUs (AMD EPYC).", "force constants on the learned potential PET-MAD, from which DFT's optimiser starts, 10 runs (186 to 187 atoms): 83 to 365 s each on 8 vCPUs (AMD EPYC, Intel Xeon).", "r²SCAN relaxations of forms, paths and saddles in the DFT code, 11 runs (186 to 187 atoms): 22 to 180 s each on one H100.", "r²SCAN single point, with a search for lower electronic states, in the DFT code, 10 runs (186 to 187 atoms): 83 to 121 s each on one H100.", "PBEsol stresses of the perfect crystal, for its lattice, in the DFT code (2 atoms): 13 s on 16 vCPUs (AMD EPYC).", "PBEsol single point, with a search for lower electronic states, in the DFT code, 4 runs (186 to 187 atoms): 43 to 55 s each on one H100.", "RPBE stresses of the perfect crystal, for its lattice, in the DFT code (2 atoms): 13 s on 16 vCPUs (AMD EPYC).", "RPBE single point, with a search for lower electronic states, in the DFT code, 4 runs (186 to 187 atoms): 45 to 62 s each on one H100.", "r²SCAN single point, with a search for lower electronic states, in the DFT code (187 atoms): 135 s on one H200.", "PBEsol single point, with a search for lower electronic states, in the DFT code (187 atoms): 78 s on one H200.", "RPBE single point, with a search for lower electronic states, in the DFT code (187 atoms): 97 s on one H200.", "r²SCAN relaxations of forms, paths and saddles in the DFT code, 12 runs (95 to 96 atoms): 220 to 1,265 s each on 8 vCPUs (AMD EPYC, Intel Xeon).", "r²SCAN single point, with a search for lower electronic states, in the DFT code, 8 runs (95 to 96 atoms): 584 to 3,179 s each on 8 vCPUs (AMD EPYC, AMD EPYC 9755, Intel Xeon).", "PBEsol single point, with a search for lower electronic states, in the DFT code, 4 runs (95 to 96 atoms): 355 to 676 s each on 8 vCPUs (AMD EPYC, AMD EPYC 9755).", "RPBE single point, with a search for lower electronic states, in the DFT code, 4 runs (95 to 96 atoms): 338 to 767 s each on 8 vCPUs (AMD EPYC, AMD EPYC 9755)."]}